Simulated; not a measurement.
{"formula": "Ba3In2O6", "space_group": "I4/mmm", "property": "barrier to an ion's migration", "of": {"ion": "O", "charge": -2, "mechanism": "vacancy", "path": "the easiest"}, "method": {"name": "r²SCAN in a supercell, on paths from nudged elastic bands in the learned potential PET-MAD", "program": "The DFT code, with UPET 0.3.1 and ASE 3.30 for the paths", "known_error": "For doubly charged ions in crystals without moments we have compared only four barriers with measurements, which plain r²SCAN missed by 0.1 to 0.3 eV, three of them too low."}, "notes": ["The barrier is the least energy, above the lowest form of one isolated vacancy, at which the hops that were found join into an endless path. The energy to make the vacancy, its binding to other defects, and zero-point motion are left out.", "The supercell has 99 atoms and repeats every 12.6 Å, with the crystal's lattice held. The vacancy is made by removing O²⁻, against a uniform background charge, so no polaron goes with it.", "The potential's own values come from structures that the learned potential PET-MAD relaxed and DFT didn't. The potential was trained on r²SCAN, and has no notion of charge.", "An element's sites are numbered in the order in which the structure lists them.", "Fixed settings of the search for hops, unless a run says otherwise: BFGS relaxes the defect's forms to 0.015 eV/Å or for 150 steps, whichever comes first. A band starts with 5 to 9 images between its ends, and has springs of 1 eV/Å² and the improved tangent. FIRE moves it to 0.3 eV/Å or for 25 steps, and then, with its top image climbing and looser limits for the others, to 0.04 eV/Å or for 80 steps. A band that passes a resting place is split there. A top image that hasn't settled is then moved on its own, by BFGS. A hop is given up if its ends relax to other places, if over 0.12 eV/Å is left on its top image, or if an atom jumps over 2.2 Å between images. In a larger cell BFGS relaxes each form and saddle to 0.01 eV/Å or for 110 steps, with a saddle kept from moving along its band. Any band still running 120 minutes into the search is stopped, and so is any relaxation at 180 minutes.", "Fixed settings of DFT's correction of a hop: it takes up to 10 quasi-Newton steps, which start from the potential's force constants and move no atom over 0.2 Å. They end once the next is predicted to change the energy by under 0.02 eV, or 0.06 after the last that is allowed, and that change is added. A saddle whose first forces reach 0.15 eV/Å (rms) is also tested by a step off it, if any step is left.", "The remaining notes are on the crystal's structure and ground state.", "The gap of an oxide of Zn, Cd, In or tetravalent Sn in r²SCAN is often half the real one."], "caution": "Some of these results are doubtful; see the notes after them.", "values": {"barrier_eV": 0.6, "path_crosses_the_crystal": "in the ab plane", "hops_calculated_in_DFT": [{"between": "O2 and O2", "length_Å": 2.97, "direction": "along ⟨110⟩", "saddle_above_the_lowest_form_eV": 0.6}], "energy_above_the_lowest_form_eV": {"O2": 0.0, "the split form on O2/O2": 0.07}, "neighbours_of_the_moving_ion": {"at_the_limiting_saddle": "1 In at 1.97 Å and 2 Ba at 2.47 to 2.64 Å", "nearest_other_atom_there": "O at 3.16 Å", "nearest_In_there_had_they_not_moved": "1.65 Å", "nearest_In_when_it_is_on_its_lattice_site": "2 at 2.14 Å"}, "by_the_learned_potential_alone": {"barrier_without_size_correction_eV": 0.74, "energies_along_the_limiting_hop_without_size_correction_eV": [0.01, 0.19, 0.57, 0.74, 0.57, 0.18, 0.0], "limiting_hop_bows_by_Å": 0.0}}, "structure": {"cell": {"a": 4.203, "c": 21.652}, "sites": [["Ba", "2a", 0, 0, 0], ["Ba", "4e", 0, 0, 0.1831], ["In", "4e", 0, 0, 0.3977], ["O", "4e", 0, 0, 0.3016], ["O", "8g", 0, 0.5, 0.084]], "relaxed_in": "r²SCAN", "starting_structure": "a measured one from the Crystallography Open Database"}, "ground_state": {"method": "r²SCAN", "program": "dft", "energy_above_hull_meV_per_atom": 0, "magnetic_order": "none"}, "notes_on_the_results": {"notes": ["As the potential relaxes it in this supercell, without DFT, the vacancy is lowest at O2. It is 0.21 eV higher when split, with one O between two empty sites, O2 and O2, that lie 3.64 Å apart (that O has 2 In at 2.16 Å and 2 Ba at 2.63 Å); and 0.49 eV higher at O1.", "The barrier isn't corrected for the strain between the defect and its periodic copies, which is often worth 0.1 eV. The potential's correction, from a cell of 198 atoms (14.0 Å), wasn't applied, since its energies, on structures that it relaxed and DFT didn't, shift there against each other by up to 0.12 eV, which for an anion's vacancy may come from a change of its charge in the potential, and not from strain.", "On the potential's vacancy and saddle, r²SCAN found forces of 0.14 eV/Å (rms). Relaxing them in r²SCAN moved atoms by up to 0.12 Å. That took 2 steps for the vacancy and 1 step for the saddle.", "Joining hops into one network in all three directions takes 2.68 eV with a size correction, by a calculation that rests partly on structures which only the potential relaxed.", "In the supercell the potential has 0.74 eV for the saddle that limits its own easiest path, and on the same structures, with no atom moved, a second potential, PET-OMat, has 0.75 eV.", "The search follows a limited number of forms and hops, and can miss a lower path. Of 26 candidate hops, 20 were followed to a saddle, and 12 of those proved to be several hops in a row."]}, "run_times": {"this_property": ["The learned potential PET-MAD, relaxations and nudged elastic bands for a vacancy's hops (98 atoms, at least 20 paths, minima and saddles relaxed again with 197 atoms): 64 min on 16 vCPUs (Intel Xeon).", "The learned potential PET-MAD, finite-difference Hessian to precondition DFT's steps, 3 runs (98 atoms): 84 to 87 s each on 4 vCPUs (Intel Xeon), summing to 4.2 min.", "r²SCAN single point, 7 runs (98 atoms, 1 k-point, charged cell): 2.1 to 2.2 min each on 4 vCPUs (AMD EPYC), summing to 15 min.", "Together these used 18 vCPU-hours."]}}